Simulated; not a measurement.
{"formula": "K8ZnTl10", "space_group": "P4/nnc", "property": "orbital make-up of the electronic states", "method": {"name": "r²SCAN, with Löwdin's projections of the states", "program": "our DFT code", "known_error": "In our tests on 61 crystals, our DFT code and VASP agreed within 0.05 eV on a centre and 1 point on a share nine times in ten, but another choice of orbitals often changes a share by 10 to 60% of itself, and typically moves a centre by 0.1 eV, or by 0.3 for an early metal's d and 0.7 for a metal's p."}, "notes": ["Our DFT code projects the states on free atoms' orbitals, made orthogonal by Löwdin's method, and our own script averages over energy, so counts and shares are approximate.", "A shell's centre is the mean energy of the middle 80% of its filled states, over all its element's atoms, and its marks are the means around their 10% and 90% points. Its count includes its share of the bonds, so a formally empty shell has one too.", "In our tests against measurement (in arXiv:1505.05245 and arXiv:2007.11150), r²SCAN put the d states of Zn and Cd 1.6 to 3.2 eV too high.", "Energies are from the valence-band top, and states are counted down to −17 eV. A shell may have gaps between its marks, so its centre is a mean and needn't be a level. Weight in a distant band can pull a mark far out, and the centre too.", "The shares of the highest filled and the lowest empty state are means over any states that are degenerate with them. Those within 0.3 eV can differ, since a flatter band nearby can outweigh that state.", "The rest of the states lies in shells that aren't named, such as most elements' outer s, or in no orbital, as between the atoms. Most metals' empty p shells aren't projected on, so their neighbours' counts and shares take in part of that weight.", "These states are calculated without spin–orbit coupling, which would split Tl 6p, and could mix or swap the make-up of the band edges.", "The remaining notes are on the crystal's structure and ground state.", "With spin–orbit coupling a gap in r²SCAN is usually too narrow, so it needn't be nearer the real one than the gap without."], "caution": "The crystal's structure or ground state is in some doubt; see the notes after the results.", "values": {"filled_shells": {"K 3p": {"electrons_per_atom": 6.0, "centre_eV": -15.48, "lower_mark_eV": -15.6, "upper_mark_eV": -15.4}, "Zn 3d": {"electrons_per_atom": 9.9, "centre_eV": -7.29, "lower_mark_eV": -7.3, "upper_mark_eV": -7.0}, "Tl 6s": {"electrons_per_atom": 1.6, "centre_eV": -5.7, "lower_mark_eV": -8.1, "upper_mark_eV": -3.2}, "Tl 6p": {"electrons_per_atom": 2.1, "centre_eV": -1.53, "lower_mark_eV": -6.9, "upper_mark_eV": -0.2}}, "shares_within_0.3_eV_of_the_valence_band_top_percent": {"Tl 6p": 91, "Tl 6s": 4, "the rest": 5}, "shares_within_0.3_eV_of_the_conduction_band_bottom_percent": {"Tl 6p": 78, "Tl 6s": 4, "the rest": 18}, "shares_of_the_highest_filled_state_percent": {"Tl 6p": 92, "Tl 6s": 4, "the rest": 4}, "shares_of_the_lowest_empty_state_percent": {"Tl 6p": 78, "Tl 6s": 6, "the rest": 16}}, "structure": {"origin_choice": 2, "cell": {"a": 10.326, "c": 13.855}, "sites": [["K", "16k", 0.0462, 0.6752, 0.1041], ["Zn", "2a", 0.25, 0.25, 0.25], ["Tl", "4e", 0.25, 0.25, 0.041], ["Tl", "16k", 0.0104, 0.1552, 0.3389]], "relaxed_in": "r²SCAN", "starting_structure": "a measured one from the Crystallography Open Database"}, "ground_state": {"method": "r²SCAN", "program": "our DFT code", "energy_above_hull_meV_per_atom": 0, "magnetic_order": "none"}, "notes_on_the_results": {"notes": ["The highest energy at which K 3p holds most of the states is −15.42 eV, and the next band begins 3.45 eV above that.", "The remaining notes are on the crystal's structure and ground state.", "In r²SCAN, a gap as narrow as this crystal's is often half the real one, or less.", "Spin–orbit coupling takes the ground state's density of states at the Fermi level from 0.00 to 0.21 per eV per atom."]}, "run_times": {"this_property": ["Our DFT code, r²SCAN single point with density of states (38 atoms, 3×3×3 k-mesh, 144-point k-mesh for the density of states): 2.1 min on 16 vCPUs (AMD EPYC)."]}}